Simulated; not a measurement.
{"formula": "Co2Ta9S6", "space_group": "P-62m", "property": "magnetic ground state among collinear orders", "method": {"name": "r²SCAN", "program": "dft", "known_error": "On metals of V to Ni other than oxides and halides in our tests, it told rightly whether a magnet has a net moment or is an antiferromagnet in 82 of 96, made strong magnets' net moments 14% too large on average, and gave moments to 13 of 22 that have no magnetic order. Its competing phases and elements may have used one too. Put on one zero, their energies agreed within 0.13 meV per atom in nine of ten, but about one magnetic run in fifty ended in another state."}, "notes": ["The moments are spins alone, and a site's is that within a sphere whose radius is about 0.4 of its atom's shortest bond.", "A label such as Ta1 counts that element's sites, in the structure's order.", "The values with spin–orbit coupling rest on a further run, with no atom moved and the spins started along c. All the others leave it out.", "A measured crystal that otherwise matches it is reported with a distortion to a lower symmetry, which the calculated one lacks.", "r²SCAN can give a metal moments that are too large, or that the real one lacks, and can choose the wrong order."], "caution": "Some of these results are doubtful; see the notes after them.", "structure": {"cell": {"a": 10.224, "c": 3.346}, "sites": [["Co", "2c", "1/3", "2/3", 0], ["Ta", "3f", 0.4556, 0, 0], ["Ta", "6k", 0.2002, 0.737, 0.5], ["S", "3f", 0.7037, 0, 0], ["S", "3g", 0.2728, 0, 0.5]], "relaxed_in": "r²SCAN", "starting_structure": "a calculated one from the Materials Project"}, "values": {"magnetic_order": "antiferromagnetic", "kind_of_order_is_decided_in_this_method": true, "net_moment_μB_per_formula_unit": 0.0, "site_moments_μB": {"Co": [0.96, -0.96], "Ta1": [0.11, -0.11, 0.0]}, "with_spin_orbit": {"sizes_of_spin_moments_μB": {"Co": 0.95}}, "without_it_on_the_same_k_points": {"sizes_of_spin_moments_μB": {"Co": 0.96}}, "list_of_orders": [{"order": "the ground state's order (spins opposed in all of the Co–Co pairs at 3.35 Å and 2/3 at 5.90 Å)", "energy_meV_per_magnetic_atom": -63}, {"order": "spins opposed in all of the Co–Co pairs at 3.35 Å and 1/3 at 5.90 Å", "energy_meV_per_magnetic_atom": -60}, {"order": "spins opposed in all of the Co–Co pairs at 3.35 Å and all at 5.90 Å", "energy_meV_per_magnetic_atom": -56}, {"order": "spins opposed in all of the Co–Co pairs at 3.35 Å and none at 5.90 Å", "energy_meV_per_magnetic_atom": -50}, {"order": "parallel spins (0.4 μB on Co)", "energy_meV_per_magnetic_atom": 0}]}, "ground_state": {"method": "r²SCAN", "program": "dft", "energy_above_hull_meV_per_atom": 0}, "notes_on_the_results": {"notes": ["By their coarse meshes of k-points, the list's energies can be several meV off.", "Spins are opposed in all of the Co–Co pairs at 3.35 Å. The spins form (101) layers 1.0 to 2.1 Å apart, two up and two down.", "This is the lowest state found from 17 collinear starts. The list's distances and energies, per Co, are from rougher runs with fewer k-points, on the structure relaxed from parallel spins. With the two compared states relaxed and with the full k-points, this state lies 68 meV per Co below parallel spins.", "In its magnetic order, a distortion shifts atoms by up to 0.01 Å, which is averaged out in the structure that is given."]}}